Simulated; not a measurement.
{"formula": "K2NpO2Br4", "space_group": "C2/m", "property": "orbital make-up of the electronic states", "method": {"name": "r²SCAN+U (U = 1 eV on Np), with Löwdin's projections of the states", "program": "dft", "known_error": "We haven't tested it with a U on an f shell, and without a U another choice of orbitals often changes a share by 10 to 60% of itself, and typically moves a centre by 0.1 eV, or by 0.3 for an early metal's d and 0.7 for a metal's p."}, "notes": ["The DFT code projects the states on free atoms' orbitals, made orthogonal by Löwdin's method, and our own script averages over energy, so counts and shares are approximate.", "A shell's centre is the mean energy of the middle 80% of its filled states, over all its element's atoms, and its marks are the means around their 10% and 90% points. Its count includes its share of the bonds, so a formally empty shell has one too.", "What a shell has below the lowest energy that is counted, as in the 2s bands of N, O and F, is left out, so its count can be short.", "Energies are from the valence-band top, and states are counted down to −12 eV, or −17 for K 3p. A shell may have gaps between its marks, so its centre is a mean and needn't be a level. Weight in a distant band can pull a mark far out, and the centre too.", "The U lowers the filled states of the shell that it acts on and raises the empty ones, so these figures depend on its size.", "In reality the 5f states of Np are much changed by spin–orbit coupling and by correlation, which are left out, so their figures are only a rough guide.", "The shares of the highest filled and the lowest empty state are means over any states that are degenerate with them. Those within 0.3 eV can differ, since a flatter band nearby can outweigh that state.", "The rest of the states lies in shells that aren't named, such as most elements' outer s, or in no orbital, as between the atoms. Most metals' empty p shells aren't projected on, so their neighbours' counts and shares take in part of that weight.", "The d shell of Np is wide enough to take in part of the neighbours' states, so its weight in the filled states can be too high.", "These states are calculated without spin–orbit coupling, which would split Br 4p.", "The remaining notes are on the crystal's structure and ground state.", "The ground state's moments on neptunium are the spins alone, without the orbital moments that spin–orbit coupling brings. The real moments on neptunium, and their order, may be quite different, or they may vanish.", "With spin–orbit coupling a gap in r²SCAN+U is usually too narrow, so it needn't be nearer the real one than the gap without.", "r²SCAN+U can choose the wrong magnetic order, or give one to a crystal that really has none."], "caution": "The crystal's structure or ground state is in some doubt; see the notes after the results.", "values": {"filled_shells": {"K 3p": {"electrons_per_atom": 6.0, "centre_eV": -11.94, "lower_mark_eV": -12.0, "upper_mark_eV": -11.9}, "Np 6d": {"electrons_per_atom": 1.8, "centre_eV": -2.86, "lower_mark_eV": -3.5, "upper_mark_eV": -1.3}, "Np 5f": {"electrons_per_atom": 3.9, "centre_eV": -1.54, "lower_mark_eV": -2.8, "upper_mark_eV": -0.3}, "O 2p": {"electrons_per_atom": 4.3, "centre_eV": -3.03, "lower_mark_eV": -4.1, "upper_mark_eV": -1.7}, "Br 4p": {"electrons_per_atom": 5.5, "centre_eV": -0.92, "lower_mark_eV": -1.9, "upper_mark_eV": -0.2}}, "shares_within_0.3_eV_of_the_valence_band_top_percent": {"Br 4p": 83, "Np 5f": 14, "O 2p": 2, "the rest": 1}, "shares_within_0.3_eV_of_the_conduction_band_bottom_percent": {"Np 5f": 85, "Br 4p": 13, "O 2p": 1, "the rest": 1}, "shares_of_the_highest_filled_state_percent": {"Br 4p": 99}, "shares_of_the_lowest_empty_state_percent": {"Np 5f": 86, "Br 4p": 12, "O 2p": 1, "the rest": 1}}, "structure": {"cell": {"a": 11.839, "b": 7.842, "c": 5.703, "beta": 89.37}, "sites": [["K", "4i", 0.3498, 0, 0.7451], ["Np", "2a", 0, 0, 0], ["O", "4i", 0.107, 0, 0.2074], ["Br", "8j", 0.1182, 0.2605, 0.7561]], "relaxed_in": "r²SCAN+U (U = 1 eV on Np)", "starting_structure": "a calculated one, made by putting other elements into a structure from the Materials Project or the Crystallography Open Database and relaxing it with the learned potential PET-OMat"}, "ground_state": {"method": "r²SCAN+U", "program": "dft", "energy_above_hull_meV_per_atom": 54, "magnetic_order": "antiferromagnetic", "kind_of_order_is_decided_in_this_method": false}, "notes_on_the_results": {"notes": ["The highest energy at which K 3p holds most of the states is −11.82 eV, and the next band begins 0.10 eV above that.", "The remaining notes are on the crystal's structure and ground state.", "The magnetic order is undecided, since the lowest states are too close to rank with confidence.", "The gap depends on the order: in r²SCAN+U and on the same k-points, another state, with a net moment of 1.0 μB per formula unit, has a gap that is 0.09 eV narrower.", "The electrons with a U may settle in several states, and this is the lowest that a search found in this cell."]}, "run_times": {"this_property": ["r²SCAN+U single point with density of states (18 atoms, 60 k-points, 400-point k-mesh for the density of states, spin-polarised): 72 s on 16 vCPUs (AMD EPYC)."]}}